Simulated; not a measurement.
{"formula": "Zr2Zn16Ga", "space_group": "R3m", "property": "plasma frequency and Fermi velocity", "method": {"name": "r²SCAN", "program": "The DFT code and BoltzTraP2 26.3.1", "known_error": "In our tests on 28 metals, its plasma frequencies missed the measured ones by 13% in the median and were mostly too high, most of all in the magnets Fe and FeSn, at 1.7 and 2.6 times the measured."}, "notes": ["BoltzTraP2 interpolated the bands from 4879 irreducible k-points. The sums over the Fermi surface are at 300 K, without spin–orbit coupling. The plasma frequency is Drude's, unscreened. All electrons are taken to have one mean free path λ, which isn't calculated. Correlations that make electrons heavier are left out."], "structure": {"cell": {"a": 8.754, "c": 12.728}, "sites": [["Zr", "3a", 0, 0, -0.0004], ["Zr", "3a", 0, 0, 0.3334], ["Zn", "3a", 0, 0, 0.5682], ["Zn", "9b", 0.1614, 0.8386, 0.1533], ["Zn", "9b", 0.1642, 0.8358, 0.4996], ["Zn", "9b", 0.1745, 0.8255, 0.8461], ["Zn", "18c", 0, 0.3088, 0.6662], ["Ga", "3a", 0, 0, 0.7687]], "relaxed_in": "r²SCAN", "starting_structure": "a calculated one from the Alexandria database"}, "values": {"plasma_frequency_eV": 3.85, "rms_fermi_velocity_1e5_m_per_s": 6.12, "resistivity_times_mean_free_path_1e-16_ohm_m2": 21.2, "lowest_plasma_frequency_eV": 3.73, "highest_plasma_frequency_eV": 4.09, "resistivity_times_mean_free_path_along_best_axis_1e-16_ohm_m2": 19.7, "resistivity_times_mean_free_path_along_worst_axis_1e-16_ohm_m2": 22.1}, "ground_state": {"method": "r²SCAN", "program": "dft", "energy_above_hull_meV_per_atom": 31, "magnetic_order": "none"}, "notes_on_the_results": {"notes": ["The plasma frequency is 3.73 eV in the ab plane and 4.09 along c, with a root mean square of 3.85. On their own k-mesh, these sums have 0.22 states per eV and atom at the Fermi level.", "The resistivity times λ is 22.1 × 10⁻¹⁶ Ω m² in the ab plane and 19.7 along c, with a harmonic mean of 21.2."]}, "run_times": {"this_property": ["r²SCAN single point with band energies, 13 runs (19 atoms, 175 k-points): from 12 s (bands at 44 k-points) to 4.5 min (bands at 1,626 k-points) on 16 vCPUs, summing to 25 min.", "BoltzTraP2, band interpolation and Boltzmann transport, 5 runs (19 atoms, 4 bands): from 3 s (44 irreducible k-points) to 22 s (1,794 irreducible k-points) on 4 vCPUs (AMD EPYC), summing to 39 s.", "BoltzTraP2, band interpolation and Boltzmann transport (19 atoms, 4 bands, 4,879 irreducible k-points): 1.7 min on 32 vCPUs (AMD EPYC).", "Together these used 7.7 vCPU-hours."]}}